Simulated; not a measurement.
{"formula": "Cs2Mg3ScF12", "space_group": "R-3m", "property": "band gap", "method": {"name": "HSE06, without phonons or spin–orbit coupling", "program": "dft", "known_error": "In our tests HSE06 and r²SCAN disagreed on which magnets are half-metals, as on Co₂MnSi and Co₂FeSi, and we have no test of one spin's gap against measurement."}, "notes": ["HSE06 exaggerates a metal's splitting of the spins, and can make a half-metal of one that really has no such gap, or no moments.", "The calculation keeps the crystal's symmetry, so it could miss a gap that needs orbitals or charges to order, or atoms to pair.", "The remaining notes are on the crystal's structure and ground state.", "r²SCAN can give a metal moments that are too large, or that the real one lacks, and can choose the wrong order."], "caution": "The crystal's structure or ground state is in some doubt; see the notes after the results.", "structure": {"cell": {"a": 7.348, "c": 18.318}, "sites": [["Cs", "6c", 0, 0, 0.3774], ["Mg", "9d", 0.5, 0, 0.5], ["Sc", "3a", 0, 0, 0], ["F", "18h", 0.1278, 0.8722, 0.1878], ["F", "18h", 0.1309, 0.8691, 0.9386]], "relaxed_in": "r²SCAN", "starting_structure": "a calculated one from the Alexandria database"}, "values": {"band_gap_eV": 0.0, "gap_of_one_spin_eV": 9.42, "sizes_of_the_largest_moments_within_atomic_spheres_μB": {"F": 0.16}}, "ground_state": {"method": "r²SCAN", "program": "dft", "energy_above_hull_meV_per_atom": 30, "band_gap_eV": 0.0, "magnetic_order": "ferromagnetic", "kind_of_order_is_decided_in_this_method": false}, "notes_on_the_results": {"notes": ["It is a half-metal in HSE06: the majority spin has a gap of 9.42 eV, with the Fermi level about 0.8 eV above the gap's lower edge.", "In r²SCAN it is a half-metal too.", "The remaining notes are on the crystal's structure and ground state.", "The magnetic order is undecided, since a rougher run with opposed spins, which are slight within the atomic spheres, ended near or below parallel spins and wasn't followed up.", "The ground state's Fermi level lies about 0.1 eV below a gap of about 7.5 eV, with 1 hole between them for every 18 atoms. The crystal's carriers and moments are those of holes in its anions' p bands. A functional without exact exchange spreads such holes too far, and so can a hybrid on the same symmetric structure. A real crystal would probably trap them, on single anions or in bonds between two, and not be a magnetic metal."]}, "run_times": {"this_property": ["HSE06 single point with band energies (18 atoms, 4×4×4 k-mesh, bands at 2 k-points, spin-polarised): 1.8 min on 16 vCPUs (Intel Xeon)."]}}